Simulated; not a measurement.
{"formula": "SrRu2C2", "space_group": "Fddd", "property": "relaxed structure and formation energy", "method": {"name": "r²SCAN", "program": "dft", "known_error": "On alloys and other crystals with few anions or none in our tests, it missed measured formation enthalpies by 0.05 eV per atom and volumes by 1.5% on average. Its competing phases and elements may have used any of our builds. Put on one zero, their energies agreed within 0.13 meV per atom in nine of ten, but about one magnetic run in fifty ended in another state."}, "notes": ["A learned potential took the relaxation's first steps, and DFT finished it. No distortion of lower symmetry was looked for, except any that an order of spins or orbitals brings, so the crystal may be unstable against one.", "The hull is built from a list of measured and predicted phases of these elements, in the same method. Most of those were relaxed by a learned potential and then loosely by DFT, which in a few left the potential's cell as it was.", "In our tests the cohesive energies of 22 transition metals missed by 0.4 eV per atom on average, and a compound carries its elements' errors in proportion.", "The states at the Fermi level are averaged over about 0.1 eV.", "Our list of phases has no other structure of this formula, so none was compared."], "values": {"formation_energy_eV_per_atom": -0.07, "energy_above_hull_meV_per_atom": 18, "cohesive_energy_eV_per_atom": 5.99, "band_gap_eV": 0.0, "states_at_fermi_level_per_eV_per_atom": 0.18, "unenhanced_sommerfeld_coefficient_mJ_per_K2_per_mol_of_atoms": 0.41, "density_g_per_cm3": 7.42, "volume_Å3_per_atom": 14.05, "magnetic_order": "none", "dimensions_of_bonding": 3, "is_polar": false, "nearest_neighbours_Å": {"Ru–C": 2.04, "Sr–C": 2.96}, "neighbours": {"Sr": "6 C (2 at 2.96 and 4 at 3.01 Å) and 10 Ru (4 at 2.99, 4 at 3.35 and 2 at 3.66 Å) [4 more C at 3.47 Å]", "Ru": "4 C (2 at 2.04 and 2 at 2.09 Å), 3 Ru (1 at 2.68 and 2 at 2.76 Å) and 5 Sr (2 at 2.99, 2 at 3.35 and 1 at 3.66 Å)", "C": "4 Ru (2 at 2.04 and 2 at 2.09 Å) and 3 Sr (1 at 2.96 and 2 at 3.01 Å)"}, "shortest_distances_of_other_pairs_Å": {"Sr–Sr": 3.72}, "lowest_mixture_of_other_formulas": [{"formula": "Sr7Ru2C11", "space_group": "Cmcm", "share_of_atoms": 0.516, "formation_energy_eV_per_atom": -0.15, "structure_is_by_analogy": true}, {"formula": "Ru", "share_of_atoms": 0.348}, {"formula": "SrC6", "space_group": "P6_3/mmc", "share_of_atoms": 0.136, "formation_energy_eV_per_atom": -0.081, "structure_is_from": "the Materials Project"}], "energy_above_that_mixture_meV_per_atom": 18}, "structure": {"origin_choice": 2, "cell": {"a": 6.152, "b": 9.137, "c": 10}, "sites": [["Sr", "8a", 0.125, 0.125, 0.125], ["Ru", "16g", 0.125, 0.125, 0.4912], ["C", "16f", 0.125, 0.4488, 0.125]], "relaxed_in": "r²SCAN", "before_relaxation": {"source": "a guess, made by putting other elements into a structure that a learned potential had relaxed, and scaling its cell", "space_group": "Fddd", "origin_choice": 2, "cell": {"a": 6.409, "b": 8.996, "c": 9.724}, "sites": [["Sr", "8a", 0.125, 0.125, 0.125], ["Ru", "16g", 0.125, 0.125, 0.4873], ["C", "16f", 0.125, 0.4402, 0.125]]}}, "notes_on_the_results": {"notes": ["Through its 6 C, Sr shares edges with 4 Sr and 6 Ru, and corners with 4 Sr (Sr–C–Sr 154°) and 12 Ru. Through its 4 C, Ru shares edges with 3 Sr and 3 Ru, and corners with 6 Sr and 6 Ru (Ru–C–Ru 128 to 141°).", "The formation energy is relative to fcc Sr (ferromagnetic in r²SCAN, unlike the real metal; the moments lower that metal by about 8 meV per Sr atom), hcp Ru and graphite.", "No lower state came from starting with parallel spins.", "Its electrons could fill whole bands, but these overlap the next by at least 0.83 eV."]}, "run_times": {"relaxation_and_ground_state": ["The learned potential PET-MAD, first guess at the structure, which DFT may not use (10 atoms): 13 s on 4 vCPUs (AMD EPYC).", "r²SCAN single point, 5 runs (10 atoms): from 8 s (4×4×4 k-mesh, spin-polarised) to 19 s (9×9×9 k-mesh) on 4 vCPUs (AMD EPYC), summing to 67 s.", "r²SCAN relaxation (10 atoms, 256 k-points, 5 steps): 9 s on 16 vCPUs (AMD EPYC).", "r²SCAN single point with band energies (10 atoms, 7×7×7 k-mesh, bands at 280 k-points): 15 s on 16 vCPUs (Intel Xeon).", "Together these used 12 vCPU-minutes."]}}